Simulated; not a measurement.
{"formula": "K4SiSe4", "space_group": "P4_2/nmc", "property": "spin–orbit splittings at the band edges", "method": {"name": "r²SCAN with spin–orbit coupling", "program": "dft", "known_error": "In our tests on 11 semiconductors with no atom heavier than tellurium, r²SCAN's split-off energies were typically 5% under the measured ones (in Carrier and Wei, arXiv:cond-mat/0403409), while its gaps are usually too narrow, and its spin splittings have had only one test against measurement (Sakano et al., arXiv:1205.3005)."}, "notes": ["The bands, and so the gap, were made self-consistent with spin–orbit coupling, with no atom moved.", "The crystal has an inversion, which with time reversal keeps every level twofold, so no band's spins are split.", "The remaining notes are on the crystal's structure and ground state.", "The gap in r²SCAN+rVV10 is typically 20 to 30% too narrow, by our tests."], "caution": "Some of these results are doubtful; see the notes after them.", "values": {"r²SCAN_gap_without_the_coupling_eV": 2.75, "r²SCAN_gap_with_the_coupling_eV": 2.72, "valence_top_at": "Γ", "conduction_bottom_at": "Γ", "valence_spin_splitting_meV": 0, "valence_spin_splitting_coefficient_α_eV_Å": 0, "conduction_spin_splitting_meV": 0, "conduction_spin_splitting_coefficient_α_eV_Å": 0}, "structure": {"origin_choice": 2, "cell": {"a": 9.059, "c": 6.869}, "sites": [["K", "8g", 0.25, 0.0232, 0.589], ["Si", "2a", 0.75, 0.25, 0.75], ["Se", "8g", 0.25, 0.5397, 0.0659]], "relaxed_in": "r²SCAN+rVV10", "starting_structure": "a calculated one from the Alexandria database"}, "ground_state": {"method": "r²SCAN+rVV10", "program": "dft", "energy_above_hull_meV_per_atom": 20, "magnetic_order": "none"}, "notes_on_the_results": {"notes": ["Without the coupling, the valence edge at Γ has three levels within 88 meV. With it, the second pair of levels there lies 78 meV lower than the first, and the third 173 meV lower. The closest fit to one threefold level has a split-off energy of 117 meV. That doesn't count as a value, since without the coupling another level lies only 169 meV beyond them, and may be among those pairs.", "Without the coupling, the conduction edge isn't a threefold level that lies clear of the other bands, so it gets no split-off energy.", "The remaining notes are on the crystal's structure and ground state.", "The crystal lies 20 meV per atom above another structure of this formula, one built by analogy with a form of Cs₄SiSe₄, in space group P-43n."]}, "run_times": {"this_property": ["r²SCAN single point, 2 runs (18 atoms): 12 s (16 k-points) and 20 s (72 k-points) on 4 vCPUs (Intel Xeon).", "r²SCAN single point with band energies (18 atoms, 16 k-points, bands at 27 k-points): 6 s on 16 vCPUs (AMD EPYC).", "r²SCAN single point with band energies (18 atoms, 16 k-points, bands at 7 k-points): 17 s on 4 vCPUs (Intel Xeon).", "r²SCAN+SOC single point with band energies (18 atoms, 16 k-points, with a search for the band edges over many further k-points): 35 s on 16 vCPUs (Intel Xeon).", "Together these used 14 vCPU-minutes."]}}